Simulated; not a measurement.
{"formula": "YBiV2O8", "space_group": "I-4m2", "property": "dielectric response", "method": {"name": "r²SCAN perturbation theory, at 0 K", "program": "dft", "known_error": "In our tests of r²SCAN on salts of Pb or Bi, without spin–orbit coupling, the static permittivity was typically 17% from the measured one and up to 68% (12 crystals), and no electronic permittivity under 10 was compared with a measurement."}, "notes": ["The indices and the reflectance, at normal incidence, hold well below the gap and above the vibrations, and the polarisability is by Clausius and Mossotti's relation. A single permittivity is a mean over directions, and the single index and the reflectance follow from the mean electronic permittivity. The principal indices are listed lowest first, and the birefringence is their spread.", "Tensors have x along a and y in the plane of a and b, and a Born tensor is that of the atom at its site's listed position, with a row for each direction of the field. An element's sites are numbered in the structure's order.", "The listed frequencies are harmonic, at Γ and transverse, with each degenerate set given once. Stability away from Γ wasn't calculated.", "The static permittivity is for a cell that keeps its shape, so it leaves out any part from a piezoelectric strain."], "caution": "Some of these results are doubtful; see the notes after them.", "values": {"static_permittivity": 22.4, "electronic_permittivity": 4.66, "ionic_permittivity": 17.8, "refractive_index": 2.16, "principal_refractive_indices": [2.071, 2.071, 2.323], "birefringence": 0.253, "reflectance_below_the_gap": 0.134, "electronic_polarisability_Å3_per_formula_unit": 21.7, "static_permittivity_tensor": [[18.9, 0, 0], [0, 18.9, 0], [0, 0, 29.4]], "electronic_permittivity_tensor": [[4.29, 0, 0], [0, 4.29, 0], [0, 0, 5.4]], "born_charges_e": [{"site": "Y", "mean": 4.41, "tensor": [[4.23, 0, 0], [0, 4.23, 0], [0, 0, 4.78]]}, {"site": "Bi", "mean": 5.7, "tensor": [[5.34, 0, 0], [0, 5.34, 0], [0, 0, 6.43]]}, {"site": "V1", "mean": 4.3, "tensor": [[3.77, 0, 0], [0, 3.77, 0], [0, 0, 5.37]]}, {"site": "V2", "mean": 3.61, "tensor": [[3.04, 0, 0], [0, 3.04, 0], [0, 0, 4.75]]}, {"site": "O1", "mean": -2.33, "tensor": [[-3.81, 0, -1.57], [0, -0.69, 0], [-1.47, 0, -2.48]]}, {"site": "O2", "mean": -2.18, "tensor": [[-2.94, 0, -0.79], [0, -0.74, 0], [-1.43, 0, -2.85]]}], "infrared_active_frequencies_cm-1": [93, 95, 136, 179, 192, 206, 236, 242, 293, 374, 420, 466, 761, 789, 806, 817], "permittivity_that_each_adds": [4.6, 3.46, 0.96, 2.6, 3.55, 0.07, 0.29, 0.39, 0.01, 0.01, 0.02, 0.0, 1.09, 0.55, 0.05, 0.12], "other_optical_frequencies_cm-1": [81, 170, 260, 337, 367, 438, 877, 893], "highest_polar_longitudinal_frequency_cm-1": 947}, "structure": {"cell": {"a": 7.219, "c": 6.362}, "sites": [["Y", "2a", 0, 0, 0], ["Bi", "2c", 0, 0.5, 0.25], ["V", "2b", 0, 0, 0.5], ["V", "2d", 0, 0.5, 0.75], ["O", "8i", 0.1795, 0, 0.6749], ["O", "8i", 0.3148, 0, 0.0816]], "relaxed_in": "r²SCAN", "starting_structure": "a calculated one from the Materials Project"}, "ground_state": {"method": "r²SCAN", "program": "dft", "energy_above_hull_meV_per_atom": 5, "magnetic_order": "none"}, "notes_on_the_results": {"notes": ["The k-mesh may be coarse for the vibrations. It wasn't refined further, since a small error in their forces would change the static permittivity by under 4%.", "Of the 17.8 that the ions add to the mean permittivity, 4.60 comes from the vibration at 93 cm⁻¹ (kinetic energy 57% Bi, 15% Y, 15% O and 13% V), 3.55 from that at 192 cm⁻¹ (42% O, 40% Y and 16% V) and 3.46 from that at 95 cm⁻¹ (57% Bi, 22% Y and 15% O). The polar vibrations' mean frequency, weighted by what each adds and taken over inverse squares, is 123 cm⁻¹.", "The lowest optical vibration's kinetic energy is 100% O, and the highest one's 100% O.", "The remaining notes are on the crystal's structure and ground state.", "Without spin–orbit coupling, a wide gap in r²SCAN of an oxide of Bi is typically within about 10% of the measured edge of absorption."]}, "run_times": {"this_property": ["r²SCAN DFPT Γ-point phonons, permittivity and Born charges with their ground state (12 atoms, 4×4×4 k-mesh, further k-points of its own for the field's response): 25 s on 16 vCPUs (AMD EPYC)."]}}